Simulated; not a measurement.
{"series": "Conductors on both sides of 1 atomic plane of Co(0001)", "what_changes": "the conductor, and with it the match of the lattices", "about": "These values are gathered from the members' own records, and the series may have further members that aren't given here. A pair of members is compared in the methods that have both. The methods disagree on it if two put it in opposite orders, each by more than any stated margin, and it's otherwise too close to tell if one is within that margin. Signs are counted likewise. A percentage is null where the mean size is within the margin. Agreement between methods doesn't show that they're right.", "quantities": [{"quantity": "the specific resistance at 300 K, in fΩ m²", "methods_and_checks": ["Landauer transmission at zero bias between perfect leads, by plane-wave DFT, with every method on one structure. The value is 1/G − (1/G₁ + 1/G₂)/2, where G₁ and G₂ are the ballistic conductances of the two leads alone. This method missed its lab check. On sharp joins of 27 pairs of elemental metals, the main method differed from the resistances measured in cold, mostly sputtered multilayers by a factor of 1.8 on average, with 16 too high, and several off by over threefold. A magnet counted by a quarter of the sum of its two spins' resistances. Without the 4 pairs that mix most in those samples the mean factor was 1.6. Where two pairs' measurements differ by over 75%, it ordered them rightly 83% of the time. Through a layer of h-BN it was many orders of magnitude under the one measurement, whose transferred sheet may not have been in clean contact. We found no usable measurement for a conducting liner, a residue or a compound's join."], "members": [{"member": "Cu(111)"}, {"member": "Ir(111)"}, {"member": "Mo(110)"}, {"member": "Rh(111)"}, {"member": "Ru(0001)"}, {"member": "W(110)"}]}, {"quantity": "the work of adhesion (the least, where several interfaces were parted), in J/m²", "methods_and_checks": ["Plane-wave DFT, at 0 K, with the other methods as single points. Works of adhesion missed our lab check, on 12 similar pairs, nearly all with Cu. Clean cells at 0 K differed from the measurements, most of which were made hot, by 99% of their size on average (10 too high)."], "members": [{"member": "Cu(111)"}, {"member": "Ir(111)"}, {"member": "Mo(110)"}, {"member": "Rh(111)"}, {"member": "Ru(0001)"}, {"member": "W(110)"}]}]}